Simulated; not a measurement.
{"formula": "AgMnAs2O7", "space_group": "C2", "property": "refractive index and optical absorption", "method": {"name": "r²SCAN+U by independent particles, moved to HSE06's gap, without excitons, local fields, phonons or spin–orbit coupling", "program": "dft", "known_error": "We have no test on magnets, and in our tests on 54 other crystals with direct gaps over 1.2 eV, it missed the refractive index measured below the gap by 3% on average."}, "notes": ["HSE06 can hold up moments and open a false gap in a compound that is really a metal, as many with one d electron or a mixed valence are.", "The onsets share the error of HSE06's gap. In our tests on 44 magnetic insulators of 3d metals, HSE06 missed the measured gap, mostly an edge of absorption, by 0.7 eV on average, and was usually too wide.", "The remaining notes are on the crystal's structure and ground state.", "In our tests on oxides, the gap in r²SCAN with a U missed measured ones by 0.5 eV on average, and was about as often too wide as too narrow.", "r²SCAN+U can choose the wrong magnetic order, or give one to a crystal that really has none."], "caution": "Some of these results are doubtful; see the notes after them.", "values": {"refractive_index_at_long_wavelengths": 2.16, "electronic_permittivity": 4.65, "refractive_index_at_589_nm": 2.1, "refractive_index_at_589_nm_by_polarisation": {"at 14° from a": 2.2, "along b": 2.09, "at 23° from c": 2.36}, "birefringence_at_long_wavelengths": 0.291, "birefringence_at_589_nm": 0.276, "abbe_number": null, "onset_of_direct_absorption_at_1_per_μm_eV": 1.88, "onset_above_band_gap_eV": 0.38, "onset_of_direct_absorption_at_10_per_μm_eV": 1.9, "direct_absorption_at_589_nm_per_μm": 35, "efficiency_of_an_ideal_solar_cell_0.5_μm_thick_by_direct_absorption_percent": 17.5}, "structure": {"cell": {"a": 6.847, "b": 8.619, "c": 4.747, "beta": 98.81}, "sites": [["Ag", "2a", 0, 0, 0], ["Mn", "2a", 0, 0.3879, 0], ["As", "4c", 0.2195, 0.7268, 0.4156], ["O", "2b", 0, 0.8094, 0.5], ["O", "4c", 0.1262, 0.2165, 0.2759], ["O", "4c", 0.1741, 0.5605, 0.2444], ["O", "4c", 0.2203, 0.3755, 0.7938]], "relaxed_in": "r²SCAN+U (U = 1.7 eV on Mn)", "starting_structure": "a calculated one from the Open Quantum Materials Database"}, "ground_state": {"method": "r²SCAN+U", "program": "dft", "energy_above_hull_meV_per_atom": 24, "magnetic_order": "antiferromagnetic", "kind_of_order_is_decided_in_this_method": false}, "notes_on_the_results": {"notes": ["Every transition is moved up by 1.24 eV, which makes the least direct gap 1.88 eV, as in HSE06. The band gap in HSE06 is 1.50 eV, and without phonons nothing is absorbed between the two.", "The transition across r²SCAN+U's least direct gap is weak: its Kane energy 2|p|²/m is 0.09 eV, as a mean over polarisations. No transition at that point up to 3.0 eV higher has a mean Kane energy of 1 eV. But absorption is strong just above that gap, so the transition across the least direct gap doesn't describe the edge.", "Up to 9 eV, the mean ε₂, smoothed, has peaks of 6.4 at 2.0 eV, 2.3 at 2.6 eV and 2.8 at 7.0 eV.", "Light of 589 nm lies above the direct gap, so the index there is the real part of a complex one, which we haven't tested and which can change fast with the wavelength. The mean index doesn't rise from 656 nm to 486, where it is 3.55 and 2.35, so it has no Abbe number.", "Sunlight (AM1.5G) offers 29.0 mA/cm² above the band gap of 1.50 eV, of which a film 500 nm thick on a mirror, with no reflection at its front, absorbs 16.1 by direct transitions. With only the radiative loss of a perfect absorber with that gap, a film's efficiency would be 17.5%. With so indirect a gap a real film also absorbs with a phonon's help, as silicon does, and could be far more efficient. That is as uncertain as the absorption near the edge.", "The shift exceeds the gap that it corrects, so the strength of the absorption near the edge is uncertain. Where that absorption is strong, the index is uncertain too, even at long wavelengths. In a magnet one shift for all transitions is crude, and those within an ion's own shell, which colour many such crystals, are missing.", "The remaining notes are on the crystal's structure and ground state.", "The magnetic order is undecided, since the lowest states are too close to rank with confidence.", "The gap depends on the order: in r²SCAN+U and on the same k-points, another state, with a net moment of 4.0 μB per formula unit, has a gap that is 0.20 eV narrower."]}, "run_times": {"this_property": ["HSE06 single point with band energies (22 atoms, 3×3×3 k-mesh, bands at 9 k-points, spin-polarised): 2.0 min on 16 vCPUs (AMD EPYC).", "r²SCAN+U single point with independent-particle optics, 2 runs (22 atoms, 144 k-points, spin-polarised): 56 s (1 k-point for the optics, 38 empty bands) and 21 min (72 empty bands) on 16 vCPUs (AMD EPYC).", "Together these used 6.4 vCPU-hours."]}}